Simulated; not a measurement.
{"formula": "SnAs2O4", "space_group": "P2_1/c", "property": "lattice thermal conductivity", "of": {"temperature_K": 600}, "method": {"name": "the phonons' Boltzmann equation with three-phonon, four-phonon and isotope scattering, and wave-like tunnelling between branches, on forces from r²SCAN", "program": "The DFT code, phono3py 4.13 and FourPhonon 1.3, with our own scripts for the force constants", "known_error": "In our tests near 300 K, some in PBEsol, crystals that were too anharmonic for this method or had imaginary modes came out at 0.3 to 4 times the measured value."}, "notes": ["The crystal is taken as perfectly ordered, and any mixing of its elements on one kind of site, as in a solid solution, would usually lower the conductivity, and greatly if their masses differ widely.", "An element's sites are numbered in the order in which the structure lists them.", "Wavevectors q are in the reciprocal axes of the conventional cell.", "The values leave out spin–orbit coupling.", "The remaining notes are on the crystal's structure and ground state.", "The gap in r²SCAN is typically 20 to 30% too narrow, by our tests."], "caution": "Some of these results are doubtful; see the notes after them.", "structure": {"cell": {"a": 7.123, "b": 11.925, "c": 6.046, "beta": 112.58}, "sites": [["Sn", "4e", 0.0084, 0.1614, 0.0778], ["As", "4e", 0.2905, 0.0875, 0.7112], ["As", "4e", 0.3767, 0.643, 0.0085], ["O", "4e", 0.1753, 0.1977, 0.5116], ["O", "4e", 0.1785, 0.7276, 0.8163], ["O", "4e", 0.2149, 0.524, 0.9913], ["O", "4e", 0.4504, 0.5988, 0.7655]], "relaxed_in": "r²SCAN", "starting_structure": "a guess, made by putting other elements into another crystal's structure, and relaxing or resizing it with learned potentials"}, "values": {"conductivity_W_per_m_K": null}, "ground_state": {"method": "r²SCAN", "program": "dft", "energy_above_hull_meV_per_atom": 93, "magnetic_order": "none"}, "notes_on_the_results": {"notes": ["The conductivity isn't settled, since at 600 K the calculated widths of its phonons are on average 11.6% of their frequencies, and we trust this perturbation theory only up to 8%. Without four-phonon scattering, whose calculated rates are unsure once they are so high, the mean width would be 6.7%. The fitted force constants give no imaginary phonon.", "The solution itself came to 0.73 W/(m K), as a mean over directions. That and the figures below may be far off, and count as no values. In our tests, crystals that were too anharmonic mostly came out at 0.4 to 0.9 times their measured conductivities, but CuI at 4 times. The force constants were fitted to the forces in 70 randomly displaced supercells, with Born charges found by perturbation theory with r²SCAN.", "By direction, the solution came to 0.82 W/(m K) along a, 0.77 along b and 0.62 along c, and its principal values are 0.59, 0.77 and 0.82. The lowest lies 2° from the normal to a and b.", "The heat capacity is 2.28 MJ/(m³ K). In displacements as large as classical thermal motion's, the cubic forces are 23% of the harmonic ones. The strongest bonds set that figure, which says little of a loosely held atom. Over all the modes, most of which carry little heat, the phonons' widths are on average 11.6% of their frequencies, and would be 6.7% without four-phonon scattering. Four-phonon collisions make 34% of the scattering of those that carry the heat.", "Half of the heat is carried by phonons below 31 cm⁻¹, and nine tenths below 635, in a spectrum that reaches 796 and whose widest gap runs from 443 to 489. Half is carried by free paths of over 3.5 nm, in modes that hold 0.92% of the heat capacity. Half is carried by phonons that are faster than 1.7 km/s, and half by those that live longer than 2.3 ps. These medians follow whichever modes still carry the heat, so more scattering can raise them.", "By frequency, in steps of 100 cm⁻¹ from zero, the shares of the heat are 73, 6, 3, 2, 2, 1 and 10%, with 3% above 700. By branch, counted from the lowest at each wavevector, the first 6 carry 19, 26, 14, 4, 3 and 2%, and the other 78 together 32%.", "These are the 8 modes with the largest shares of the heat on this mesh of 245 wavevectors, each with its number of equivalent wavevectors, its frequency, speed and lifetime, and their joint share: branch 2 at q = (1/7, 1/5, 0), ×4, 18 cm⁻¹, 2.0 km/s, 12 ps, 3.3%; branch 1 at q = (0, 1/5, 0), ×2, 10 cm⁻¹, 1.7 km/s, 28 ps, 2.6%; branch 3 at q = (0, 1/5, 0), ×2, 18 cm⁻¹, 2.8 km/s, 10 ps, 2.5%; branch 2 at q = (0, 1/5, 0), ×2, 11 cm⁻¹, 2.0 km/s, 21 ps, 2.5%; branch 2 at q = (1/7, 0, 0), ×2, 14 cm⁻¹, 2.0 km/s, 14 ps, 2.4%; branch 3 at q = (1/7, 0, 0), ×2, 21 cm⁻¹, 2.9 km/s, 5.9 ps, 2.2%; branch 2 at q = (0, 0, 1/7), ×2, 15 cm⁻¹, 1.7 km/s, 15 ps, 2.1%; branch 2 at q = (0, 1/5, 1/7), ×4, 21 cm⁻¹, 2.0 km/s, 6.7 ps, 2.1%. The modes nearest Γ also stand for the longer waves that the mesh misses, so their shares, and those of the lowest frequencies, depend on the mesh. The four-phonon rates are sampled at random, so the lifetime and share of a mode that is scattered mostly that way can be far off.", "It would be 28% higher without four-phonon scattering, the same with one isotope of each element, and the same by relaxation times, which treat every collision as resisting the flow. Tunnelling between modes gives 57% of it, or 0.42 W/(m K), which is left out of the shares of the heat above. Our own correction for the longest sound waves, which phono3py's mesh samples poorly, gives 6% of the conductivity. In grains of 100 nm, whose walls scatter every phonon, it is 0.70 W/(m K), or 96% as much. That includes 0.42 W/(m K) of tunnelling, which was calculated again with the walls' scattering added to the modes' widths. Of the heat in those grains, tunnelling aside, half is carried below 36 cm⁻¹ and nine tenths below 650, and the lowest three branches carry 55%. With tunnelling, the conductivity within such a grain is 0.79 W/(m K) along a, 0.74 along b and 0.60 along c. Tunnelling isn't calculated again for the mean values without four-phonon scattering and with one isotope of each element, but is held at 0.42 W/(m K).", "By the fitted force constants, the lowest optical mode at Γ is 36 cm⁻¹, with 64% of its kinetic energy on Sn, 24% on As (15% on As1) and 12% on O; and the lowest mode of the waves that double the cell, at q = (0, 1/2, 0), is 23 cm⁻¹, moving the atoms mostly along c, with 43% of its kinetic energy on Sn, 39% on As (21% on As1 and 19% on As2) and 17% on O. Under 40 cm⁻¹ the fit can be off by tens of cm⁻¹, and can hide a weak instability. A mode can be low because its atoms are heavy, so these shares needn't show which atom is held most loosely.", "At 600 K its phonons are strongly damped. Heat then also shifts their frequencies, which is left out, and can change the value by a third or more.", "A separate calculation of its harmonic spectrum, by frozen waves, found no imaginary mode at its own wavevectors."]}, "run_times": {"this_property": ["Drawing of randomly displaced supercells: 3 s on 4 vCPUs (Intel Xeon).", "r²SCAN single point, 64 runs: from 9 s (112 atoms, 2 k-points) to 64 s (140 atoms, 6 k-points) on 16 vCPUs, summing to 21 min.", "r²SCAN single point, 10 runs (84 atoms, 2 k-points): 21 to 27 s each on 4 vCPUs (AMD EPYC), summing to 4.0 min.", "r²SCAN DFPT permittivity and Born charges with their ground state (28 atoms, 40 k-points, further k-points of its own for the field's response): 31 s on 16 vCPUs (AMD EPYC).", "phono3py and FourPhonon, phonon Boltzmann transport with three-phonon scattering and randomly sampled four-phonon processes, after a fit of force constants to given forces (28 atoms, 245 three-phonon q-points): 10 min on 16 vCPUs (AMD EPYC).", "Together these used 8.7 vCPU-hours."]}}